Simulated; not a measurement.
{"formula": "K2ZnPb", "space_group": "Cmcm", "property": "spin–orbit splittings at the band edges", "method": {"name": "r²SCAN with spin–orbit coupling", "program": "dft", "known_error": "In our tests on 11 semiconductors with no atom heavier than tellurium, r²SCAN's split-off energies were typically 5% under the measured ones (in Carrier and Wei, arXiv:cond-mat/0403409), while its gaps are usually too narrow, and its spin splittings have had only one test against measurement (Sakano et al., arXiv:1205.3005)."}, "notes": ["The bands, and so the gap, were made self-consistent with spin–orbit coupling, with no atom moved.", "The crystal has an inversion, which with time reversal keeps every level twofold, so no band's spins are split.", "Coordinates of k are in the reciprocal axes of the conventional cell.", "The remaining notes are on the crystal's structure and ground state.", "Without spin–orbit coupling, the gap in r²SCAN of a compound of Pb, Bi or Po can be far wider than the real one, as it is in PbTe and Bi₂Te₃."], "values": {"r²SCAN_gap_without_the_coupling_eV": 0.37, "r²SCAN_gap_with_the_coupling_eV": 0.46, "valence_top_at": "zone-boundary point k = (1, 0, 0)", "conduction_bottom_at": "near k = (0, 0.12, 0)", "valence_spin_splitting_meV": 0, "valence_spin_splitting_coefficient_α_eV_Å": 0, "conduction_spin_splitting_meV": 0, "conduction_spin_splitting_coefficient_α_eV_Å": 0}, "structure": {"cell": {"a": 10.975, "b": 8.26, "c": 6.423}, "sites": [["K", "8g", 0.1704, 0.3488, 0.25], ["Zn", "4a", 0, 0, 0], ["Pb", "4c", 0, 0.7436, 0.25]], "relaxed_in": "r²SCAN", "starting_structure": "a calculated one, made by putting other elements into a structure from the Materials Project or the Crystallography Open Database and relaxing it with the learned potential PET-OMat"}, "ground_state": {"method": "r²SCAN", "program": "dft", "energy_above_hull_meV_per_atom": 2, "magnetic_order": "none"}, "notes_on_the_results": {"notes": ["Without the coupling, neither edge is a threefold level that lies clear of the other bands, so no split-off energy is given."]}, "run_times": {"this_property": ["r²SCAN+SOC single point with band energies (8 atoms, 75 k-points, with a search for the band edges over many further k-points): 26 s on 16 vCPUs (Intel Xeon)."]}}